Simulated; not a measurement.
{"formula": "Ho2In", "space_group": "P6_3/mmc", "property": "surface energy and work function", "of": {"face": "(1 1 -2 0)", "termination": "Ho2In, with Ho2In at 2.67 Å beneath it as cut"}, "method": {"name": "r²SCAN on a slab", "program": "our DFT code", "known_error": "In our r²SCAN tests on four faces of Fe and Ni, work functions were 0.25 to 1.0 eV too low, and Fe's mean surface energy matched measurement; other magnets' are untested."}, "notes": ["The slab was started in the crystal's magnetic order, and no other was tried at the face.", "The surface stress is rough: in our test on one face of a metal, it went from 0.8 to 1.9 N/m with the mesh and the thickness.", "The cut breaks 19.5 Ho–In (3.08 to 3.50 Å) and 13.0 Ho–Ho (3.50 Å) bonds per nm², for the two new faces together.", "The slab is bare and stoichiometric. A learned potential (PET-OMat) chose its cut and starting positions, from which r²SCAN relaxed it. A reconstruction may have been missed, and no other thickness was tried.", "The remaining notes are on the crystal's structure and ground state.", "Ho is calculated as trivalent, with its 4f electrons held in the core, so their moment and levels are left out. Its PAW file is pslibrary's, regenerated with an added f projector that was set by agreement with VASP."], "caution": "The crystal's structure or ground state is in some doubt; see the notes after the results.", "structure": {"cell": {"a": 5.334, "c": 6.675}, "sites": [["Ho", "2a", 0, 0, 0], ["Ho", "2c", "1/3", "2/3", 0.25], ["In", "2d", "1/3", "2/3", 0.75]], "relaxed_in": "r²SCAN", "starting_structure": "a measured one from the Crystallography Open Database", "slab": {"atoms": 24, "thickness_A": 10.7, "surface_cell": {"a": 6.67, "b": 9.24, "gamma": 90.0}}}, "values": {"surface_energy_J_per_m2": 0.99, "work_function_eV": 3.43, "tensile_surface_stress_averaged_over_directions_N_per_m": 1.4, "outer_atoms_move_out_from_slab_middle_A": {"Ho": {"least": -0.16, "greatest": 0.27}, "In": -0.07}}, "ground_state": {"method": "r²SCAN", "program": "our DFT code", "energy_above_hull_meV_per_atom": 0, "magnetic_order_without_4f_moments": "ferromagnetic", "kind_of_order_is_decided_in_this_method": false}, "notes_on_the_results": {"notes": ["The remaining notes are on the crystal's structure and ground state.", "The magnetic order is undecided, since the lowest states are too close to rank with confidence. DFT often gives a metal weak moments, outside its 4f shells, that the real one lacks, so this one's may not be real. In the real crystal, ordered 4f spins can induce such weak moments, and set their order."]}, "run_times": {"this_property": ["The learned potential PET-OMat, first guess at the structure, which DFT may not use (6 atoms): 7 s on 4 vCPUs (AMD EPYC).", "The learned potential PET-OMat, screening and relaxations of candidate slabs, 3 runs (at most 96 atoms): from 28 s (1 face) to 3.0 min (13 faces) on 16 vCPUs (AMD EPYC), summing to 4.0 min.", "Our DFT code, r²SCAN relaxation in a fixed cell, 6 runs (spin-polarised, cell with vacuum): from 24 s (12 atoms, 49 k-points, 4 steps) to 5.4 min (36 atoms, 24 k-points, 6 steps) on 16 vCPUs (AMD EPYC), summing to 12 min.", "Our DFT code, r²SCAN single point, 9 runs (spin-polarised): from 30 s (6 atoms, 1,350 k-points) to 5.1 min (36 atoms, 54 k-points, cell with vacuum) on 16 vCPUs (AMD EPYC), summing to 16 min.", "Our DFT code, r²SCAN single point (6 atoms, 1,210 k-points, spin-polarised): 48 s on 4 vCPUs (AMD EPYC).", "Together these used 8.6 vCPU-hours.", "These runs were for 5 cuts of its faces together."]}}